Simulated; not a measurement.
{"formula": "Ba3Sr4In4", "space_group": "Immm", "property": "orbital make-up of the electronic states", "method": {"name": "r²SCAN, with Löwdin's projections of the states", "program": "our DFT code", "known_error": "In our tests on 61 crystals, our DFT code and VASP agreed within 0.05 eV on a centre and 1 point on a share nine times in ten, but another choice of orbitals often changes a share by 10 to 60% of itself, and typically moves a centre by 0.1 eV, or by 0.3 for an early metal's d and 0.7 for a metal's p."}, "notes": ["Our DFT code projects the states on free atoms' orbitals, made orthogonal by Löwdin's method, and our own script averages over energy, so counts and shares are approximate.", "A shell's centre is the mean energy of the middle 80% of its filled states, over all its element's atoms, and its marks are the means around their 10% and 90% points. Its count includes its share of the bonds, so a formally empty shell has one too.", "Energies are from the Fermi level, and states are counted down to −17 eV. A shell may have gaps between its marks, so its centre is a mean and needn't be a level. Weight in a distant band can pull a mark far out, and the centre too.", "Densities of states are of both spins, and are converged to about 5%, except beside narrow peaks and in dips. Those at the Fermi level are averaged over about 0.1 eV, so beside a steep edge they take in its tail.", "The rest of the states lies in shells that aren't named, such as most elements' outer s, or in no orbital, as between the atoms. Most metals' empty p shells aren't projected on, so their neighbours' counts and shares take in part of that weight.", "The empty d shells of Ba and Sr are projected on for the shares, and not for the counts.", "The d shells of Ba and Sr are wide enough to take in part of the neighbours' states, so their weight at the Fermi level can be too high.", "These states are calculated without spin–orbit coupling, which would split Ba 5p and In 5p."], "caution": "The crystal's structure or ground state is in some doubt; see the notes after the results.", "values": {"filled_shells": {"Ba 5p": {"electrons_per_atom": 6.0, "centre_eV": -14.34, "lower_mark_eV": -14.6, "upper_mark_eV": -14.2}, "In 5s": {"electrons_per_atom": 1.6, "centre_eV": -4.89, "lower_mark_eV": -6.1, "upper_mark_eV": -3.1}, "In 5p": {"electrons_per_atom": 3.3, "centre_eV": -0.75, "lower_mark_eV": -2.2, "upper_mark_eV": -0.1}}, "states_at_the_fermi_level_per_eV_per_atom": 0.79, "mean_states_per_eV_per_atom_in_ranges_from_the_fermi_level": {"−1.5 to 0 eV": 0.91, "−0.3 to 0 eV": 1.41, "0 to 0.3 eV": 0.58, "0 to 1.5 eV": 0.63}, "shares_at_the_fermi_level_percent": {"In 5p": 54, "Sr 4d": 22, "Ba 5d": 19, "In 5s": 1, "the rest": 5}, "states_at_the_fermi_level_per_eV_per_atom_of_its_element": {"Ba 5d": 0.54, "Sr 4d": 0.47, "In 5s": 0.014, "In 5p": 1.18}}, "structure": {"cell": {"a": 5.781, "b": 8.656, "c": 18.703}, "sites": [["Ba", "2a", 0, 0, 0], ["Ba", "4j", 0.5, 0, 0.3903], ["Sr", "8l", 0, 0.2826, 0.3255], ["In", "4h", 0, 0.1626, 0.5], ["In", "4i", 0, 0, 0.2001]], "relaxed_in": "r²SCAN", "starting_structure": "a calculated one from the Alexandria database"}, "ground_state": {"method": "r²SCAN", "program": "our DFT code", "energy_above_hull_meV_per_atom": 48, "magnetic_order": "ferrimagnetic", "kind_of_order_is_decided_in_this_method": false}, "notes_on_the_results": {"notes": ["Within 1.5 eV of the Fermi level the density of states, per eV and atom and averaged over about 0.1 eV, is highest (1.53) at −0.15 eV. It stays above half of that from −0.88 to +0.03 eV. Within 1.5 eV of the Fermi level it is lowest (0.22) at +0.75 eV.", "The remaining notes are on the crystal's structure and ground state.", "The magnetic order is undecided, since a rougher run with opposed spins, which are slight within the atomic spheres, ended near or below parallel spins and wasn't followed up. DFT often gives a metal weak moments that the real one lacks, so this one's may not be real."]}, "run_times": {"this_property": ["Our DFT code, r²SCAN single point with density of states, 2 runs (11 atoms, 7×7×7 k-mesh, 12×12×12 k-mesh for the density of states, spin-polarised): 5.0 to 5.9 min each on 16 vCPUs (Intel Xeon).", "Of these, the runs added for the analysis of the shells (methods run: r²SCAN) used 94 vCPU-minutes.", "Of these, the runs added for the analysis of the Fermi level (methods run: r²SCAN) used 80 vCPU-minutes.", "A calculation may also rest on runs that weren't added for it."]}}